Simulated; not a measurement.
{"formula": "BaCaAuSi3", "space_group": "Fmmm", "property": "electric field gradients and quadrupole couplings", "method": {"name": "r²SCAN", "program": "dft", "known_error": "These runs use's own PAW data, which differ from the ground state's."}, "notes": ["The gradients are for atoms at rest. Vzz is the tensor's principal value of largest size. A coupling is the size of eQVzz/h, for the isotope's tabulated quadrupole moment Q (Stone, IAEA, INDC(NDS)-0833, 2021). A site's number counts its element's sites in the structure's order.", "Spin–orbit coupling is left out, which can move the gradients at and beside Au. In our tests it moved some heavy elements' by next to nothing, and Bi's in Bi₂Se₃ by over half."], "caution": "Some of these results are doubtful; see the notes after them.", "structure": {"cell": {"a": 8.377, "b": 9.414, "c": 14.588}, "sites": [["Ba", "8f", 0.25, 0.25, 0.25], ["Ca", "8h", 0, 0.2451, 0], ["Au", "8i", 0, 0, 0.3395], ["Si", "8i", 0, 0, 0.1607], ["Si", "16n", 0.2449, 0, 0.0794]], "relaxed_in": "r²SCAN", "starting_structure": "a calculated one from the Open Quantum Materials Database"}, "values": {"sites": {"Ba": {"Vzz_1e21_V_per_m2": -4.97, "asymmetry": 0.7, "isotope": "137Ba", "quadrupole_coupling_size_MHz": 28.4, "highest_NQR_line_MHz": 15.3}, "Ca": {"Vzz_1e21_V_per_m2": 0.61, "asymmetry": 0.11, "isotope": "43Ca", "quadrupole_coupling_size_MHz": 0.604, "highest_NQR_line_MHz": 0.129}, "Au": {"Vzz_1e21_V_per_m2": 38.8, "asymmetry": 0.31, "Vzz_axis": "along b", "isotope": "197Au", "quadrupole_coupling_size_MHz": 514, "highest_NQR_line_MHz": 261}, "Si1": {"Vzz_1e21_V_per_m2": -1.72, "asymmetry": 0.41}, "Si2": {"Vzz_1e21_V_per_m2": -1.42, "asymmetry": 0.24}}}, "ground_state": {"method": "r²SCAN", "program": "dft", "energy_above_hull_meV_per_atom": 47, "magnetic_order": "none"}, "notes_on_the_results": {"notes": ["By Löwdin's projections in the DFT code, Au's d orbitals hold 9.59 electrons, and dxy + dx²−y² − (dxz + dyz)/2 − dz² is −0.06, with z along the axis of Vzz. These counts move charge from anions to cations, so they compare only between sites with like neighbours, and to about 0.03 electron. A positive imbalance makes Vzz more positive, but uneven p orbitals, which aren't counted, often outweigh it.", "The gradient at Au is less sure than the known error says. Those of linear gold(I) were 11 to 38% too small, and those of square-planar gold(III) up to 1.9 mm/s off, most of all where the measured one is near zero.", "At Ba, Ca, Si1 and Si2, a coarser mesh of k-points may change the gradient by up to a quarter, or by 0.04 × 10²¹ V/m² where it is small."]}, "run_times": {"this_property": ["r²SCAN single point with electric field gradients (12 atoms, 720 k-points): 1.9 min on 4 vCPUs (Intel Xeon).", "r²SCAN single point with electric field gradients on a coarser k-mesh as a check (12 atoms, 360 k-points): 35 s on 4 vCPUs (Intel Xeon).", "r²SCAN single point (12 atoms, 360 k-points): 11 s on 16 vCPUs (AMD EPYC).", "Together these used 13 vCPU-minutes."]}}